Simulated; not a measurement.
{"formula": "NdBi2O4I", "space_group": "P4/mmm", "property": "point defect", "of": {"defect": "O vacancy"}, "method": {"name": "HSE06 supercell at one k-point, with the atoms held where r²SCAN left them after a search in PBEsol, and corrected for its size", "program": "VASP 6.6.1, with our DFT code for the band gap and the permittivities, and pydefect 0.10.1 for the correction", "known_error": "Seven anion vacancies' levels were 0.5 eV from measured ones on average."}, "notes": ["Charges from +2 to 0 were calculated, in a supercell of 64 atoms whose images lie 11.3 Å apart. There, at one mean-value k-point, away from Γ, VASP relaxed six defect structures with PBEsol, and then, with r²SCAN, the best at each charge that the defect held. A relaxation stops, often at its first step in the second functional, once it is predicted to gain under 4 meV more in the first or 8 meV in the second, and that gain is counted. One that runs out of steps may have up to 50 meV left. The size correction (after Kumagai and Oba) uses a static permittivity of 17 to 37 by axis.", "A shallow level's depth isn't the hybrid's own, since the model takes its mass and permittivity from the study in r²SCAN.", "The remaining notes are on the crystal's structure and ground state.", "Nd is calculated as trivalent, with its 4f electrons held in the core, so their moment and levels are left out. Its PAW file is pslibrary's, regenerated with an added f projector that was set by agreement with VASP.", "The gap in r²SCAN is typically 20 to 30% too narrow, by our tests.", "With spin–orbit coupling a gap in r²SCAN is usually too narrow, so it needn't be nearer the real one than the gap without.", "The ground state's values with spin–orbit coupling are our DFT code's without it, plus the changes that VASP finds in r²SCAN, since our DFT code can't add it with our PAW files that hold 4f electrons in the core."], "caution": "Some of these results are doubtful; see the notes after them.", "structure": {"cell": {"a": 3.978, "c": 9.744}, "sites": [["Nd", "1a", 0, 0, 0], ["Bi", "2h", 0.5, 0.5, 0.2587], ["O", "4i", 0, 0.5, 0.1499], ["I", "1b", 0, 0, 0.5]], "relaxed_in": "r²SCAN", "starting_structure": "a measured one from the Crystallography Open Database"}, "values": {"host_band_gap_eV": 2.04, "stable_charges": [2, 1, 0], "further_charges_may_be_stable": true, "transition_levels": [{"charges": "+2/+1", "above_valence_band_eV": 2.03, "below_conduction_band_eV": 0.02, "kind": "shallow donor"}, {"charges": "+1/0", "above_valence_band_eV": null, "below_conduction_band_eV": null}]}, "ground_state": {"method": "r²SCAN", "program": "our DFT code", "energy_above_hull_meV_per_atom": 0, "magnetic_order_without_4f_moments": "none"}, "notes_on_the_results": {"notes": ["VASP then ran HSE06 on four of the defect's structures and on the perfect cell, with the atoms held. Those are the states that were stable in r²SCAN or might become so, and the hybrid hasn't tested any other charge. The valence-band top is the perfect cell's highest level, moved by r²SCAN's step from its k-point to the true top, and the gap of 2.0 eV is HSE06's by our DFT code. These values leave out spin–orbit coupling, which narrows the ground state's gap by 0.34 eV. The 4f electrons of Nd are held in the core, so any band edge, level or trapping that they would bring is left out.", "A carrier that is widely spread in r²SCAN isn't shown to be localised in the hybrid. In so small a cell its exchange with itself and the size correction then make its level too deep, so that isn't settled.", "As the Fermi level rises through the gap, the defect's charge goes from +2 to +1, then 0. (+2/+1) is shallow: no deeper state of its electron was found, and a hydrogen-like model with a calculated band mass of 0.24 free-electron masses binds it by roughly 0.016 eV. (+1/0) isn't settled, and came out 2.03 eV above the valence-band top and 0.01 eV below the conduction-band bottom. No negative state was found to be stable in the gap.", "Counting from the valence-band top, the study from r²SCAN's energies, in the same gap, has (+2/+1) at 1.81 eV; (+1/0) not settled. That study's energy at a charge of +1 isn't plain r²SCAN's, whose self-interaction tends to spread a carrier. The trapped electron's energy is taken from its orbital, as calculated in the same structure without that carrier. Not all of that study's levels are settled.", "At a charge of +2, its 2 nearest Bi (at first 2.25 Å away) move about 0.35 Å outwards, and its 2 nearest Nd (at first 2.47 Å away) move about 0.15 Å outwards. At a charge of 0, its 2 nearest Bi (at first 2.25 Å away) move about 0.15 Å inwards, and its 2 nearest Nd (at first 2.47 Å away) move about 0.1 Å outwards.", "No run was made at a negative charge, since the search stops where PBEsol shows no level of the defect's own for more electrons, so such a state isn't ruled out.", "The remaining notes are on the crystal's structure and ground state.", "The ground state's band edges weren't searched for again with spin–orbit coupling, so its gap with that may be too wide."]}, "run_times": {"this_property": ["Our DFT code, r²SCAN single point, 2 runs (8 atoms): 6 s (64 k-points) and 10 s (256 k-points) on 4 vCPUs (Intel Xeon).", "Our DFT code, HSE06 single point with band energies (8 atoms, 64 k-points, bands at 1 k-point): 30 s on 16 vCPUs (Intel Xeon).", "Our DFT code, r²SCAN single point with band energies (8 atoms, 150 k-points, bands at 4 k-points): 7 s on 4 vCPUs (Intel Xeon).", "Our DFT code, r²SCAN DFPT Γ-point phonons, permittivity and Born charges with their ground state (8 atoms, 100 k-points, 400-point k-mesh for the field's response in a reduced basis, 864-point k-mesh for the sum of the electric susceptibility): 2.0 min on 16 vCPUs (AMD EPYC).", "pydefect, finite-size charge corrections, 12 runs: 1 to 5 s each on 4 vCPUs (AMD EPYC), summing to 32 s.", "Its runs, timed or not, include those on the perfect crystal, and the semilocal search for the defect's structures."]}}